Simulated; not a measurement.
{"formula": "CrAs2", "space_group": "C2/m", "property": "magnetic moments under pressure", "method": {"name": "r²SCAN, from cells of slightly less and more volume with the shape and atoms relaxed, at 0 K", "program": "dft", "known_error": "In our tests of r²SCAN on three strongly magnetic metals, the net moment's fall with pressure was within 12% of the measured one in two of them, but three times too small in YFe₂, and in 29 crystals whose d ln m/d ln V was 1 or more, another meta-GGA found no magnetic order in half, and typically differed by a factor of two in the rest."}, "notes": ["r²SCAN can give V, Cr or Mn moments that are too large, or that the real metal lacks, and may then make it far too soft. In one test, on ten metals in which a third or more of the atoms were of those elements and had at least 1 μB, three bulk moduli were 24 to 43% below the measured ones, and the rest within 18%.", "The remaining notes are on the crystal's structure and ground state.", "A real form can lie above another if it is made at high pressure or temperature. DFT can also misrank two forms, as r²SCAN puts rutile above anatase, and hcp Co above bcc.", "r²SCAN puts the magnetic metals Cr, Fe and Co too low in energy beside many of their compounds, so one that has been made can seem unstable, most of all where that element is among its competing phases.", "r²SCAN can give a metal moments that are too large, or that the real one lacks, and can choose the wrong order."], "caution": "Some of these results are doubtful; see the notes after them.", "structure": {"cell": {"a": 8.974, "b": 3.434, "c": 7.483, "beta": 120.58}, "sites": [["Cr", "4i", 0.1598, 0, 0.2034], ["As", "4i", 0.1483, 0, 0.5363], ["As", "4i", 0.4045, 0, 0.0948]], "relaxed_in": "r²SCAN", "starting_structure": "a calculated one from the Materials Project"}, "values": {"log_moment_slope_with_log_volume": 2.75, "hydrostatic_bulk_modulus_GPa": 56.6}, "ground_state": {"method": "r²SCAN", "program": "dft", "energy_above_hull_meV_per_atom": 184, "magnetic_order": "antiferromagnetic"}, "notes_on_the_results": {"notes": ["With 2% less and more volume (steps of 0.02 in ln V), and the shape and atoms relaxed, in the same magnetic order, the pressure changes by +1.11 and −1.15 GPa, which is a bulk modulus of 56.6 GPa. Each 1% of volume changes a by 0.26%, b by 0.36% and c by 0.35%, and the angles too.", "The integral of the spin density's size, which is 1.03 μB per atom, changes by −6.06% when squeezed and by +4.92% when stretched, so d ln m/d ln V is 2.75.", "Its elastic constants give a hydrostatic bulk modulus of 51.3 GPa instead, so the modulus and any slopes are rough.", "The remaining notes are on the crystal's structure and ground state.", "The crystal lies 184 meV per atom above another structure of this formula, one built by analogy with a form of CrSb₂, in space group Pnnm."]}, "run_times": {"this_property": ["r²SCAN relaxation in a fixed cell, 7 runs (12 atoms, 480 k-points, spin-polarised): from 45 s (2 steps) to 4.5 min (4 steps) on 16 vCPUs, summing to 13 min."]}}